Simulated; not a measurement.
{"formula": "MnTi3Sb2(PO4)6", "space_group": "P1", "property": "Mössbauer parameters", "of": {"nucleus": "121Sb"}, "method": {"name": "r²SCAN", "program": "dft", "known_error": "In our tests its isomer shifts missed 16 measured ones by 0.5 mm/s on average, and its quadrupole couplings missed 83 measured ones of various elements, three of them Sb's, by 10% in the median."}, "notes": ["The parameters are for atoms at rest. Velocities are for the γ ray of 37.13 keV. They are calculated without the U, on the structure and in the magnetic order that r²SCAN+U gave. The coupling is eQVzz, for the ground level's tabulated quadrupole moment Q of −543 mb (Stone, IAEA, INDC(NDS)-0833, 2021). A site's number counts its element's sites in the structure's order.", "The hyperfine field rests on the calculated magnetic order, leaves out its orbital and dipolar parts, and isn't given as a value. At Sb in Pd₂MnSb it was 15% too large (Phys. Rev. C 13, OSTI 7362589).", "The isomer shift is against InSb, from the density at the nucleus by a straight line that is fitted to the measured shifts of 16 sites. In our tests that line put InSb itself at +0.47 mm/s, and not at zero. How well it ranks similar crystals hasn't been tested.", "Spin–orbit coupling is left out, which can move the gradients at and beside Sb. In our tests it moved some heavy elements' by next to nothing, and Bi's in Bi₂Se₃ by over half.", "The gradients are those of the magnetic state, whose order, uneven filling of the orbitals or slight distortion can give a site a gradient or an asymmetry that the structure's symmetry forbids.", "The remaining notes are on the crystal's structure and ground state.", "In our tests on oxides, the gap in r²SCAN with a U missed measured ones by 0.5 eV on average, and was about as often too wide as too narrow.", "r²SCAN+U can choose the wrong magnetic order, or give one to a crystal that really has none.", "With a U, an order of the d orbitals can distort a crystal far more than it really does."], "caution": "Some of these results are doubtful; see the notes after them.", "values": {"sites": {"Sb1": {"isomer_shift_mm_per_s": -7.14, "quadrupole_coupling_mm_per_s": 15.56, "Vzz_1e21_V_per_m2": -35.5, "asymmetry": 0.06, "Vzz_axis": "at 42° to its shortest bond (to O)", "contact_hyperfine_field_T": null}, "Sb2": {"isomer_shift_mm_per_s": -6.36, "quadrupole_coupling_mm_per_s": 13.25, "Vzz_1e21_V_per_m2": -30.2, "asymmetry": 0.02, "Vzz_axis": "at 47° to its shortest bond (to O)", "contact_hyperfine_field_T": null}}, "mean_isomer_shift_mm_per_s": -6.75}, "structure": {"cell": {"a": 8.589, "b": 8.597, "c": 9.058, "alpha": 117.89, "beta": 90.13, "gamma": 119.95}, "sites": [["Mn", "1a", 0, 0, 0], ["Ti", "1a", 0.196, 0.3819, 0.5682], ["Ti", "1a", 0.5019, 0.9908, 0.4859], ["Ti", "1a", 0.6966, 0.386, 0.0773], ["Sb", "1a", 0.372, 0.7246, 0.0867], ["Sb", "1a", 0.8635, 0.7219, 0.5844], ["P", "1a", 0.099, 0.4744, 0.2622], ["P", "1a", 0.2964, 0.1722, 0.7591], ["P", "1a", 0.3807, 0.1632, 0.257], ["P", "1a", 0.5942, 0.8847, 0.7667], ["P", "1a", 0.7933, 0.88, 0.2569], ["P", "1a", 0.8853, 0.4686, 0.7639], ["O", "1a", 0.0719, 0.5045, 0.7446], ["O", "1a", 0.1041, 0.3116, 0.0983], ["O", "1a", 0.1206, 0.9807, 0.7593], ["O", "1a", 0.1629, 0.4937, 0.4301], ["O", "1a", 0.2061, 0.9912, 0.0989], ["O", "1a", 0.2344, 0.2936, 0.7288], ["O", "1a", 0.2566, 0.6975, 0.281], ["O", "1a", 0.3466, 0.0553, 0.5962], ["O", "1a", 0.3531, 0.2816, 0.4288], ["O", "1a", 0.4431, 0.6783, 0.7457], ["O", "1a", 0.4526, 0.0288, 0.2772], ["O", "1a", 0.4546, 0.3089, 0.926], ["O", "1a", 0.5444, 0.3214, 0.2286], ["O", "1a", 0.5465, 0.8835, 0.5996], ["O", "1a", 0.5897, 0.8335, 0.2833], ["O", "1a", 0.6311, 0.0791, 0.9305], ["O", "1a", 0.7214, 0.2565, 0.5979], ["O", "1a", 0.7781, 0.874, 0.0873], ["O", "1a", 0.7853, 0.8986, 0.7643], ["O", "1a", 0.7964, 0.7003, 0.2463], ["O", "1a", 0.8528, 0.4727, 0.9287], ["O", "1a", 0.8697, 0.6435, 0.7623], ["O", "1a", 0.9175, 0.463, 0.2506], ["O", "1a", 0.9435, 0.0918, 0.4175]], "relaxed_in": "r²SCAN+U (U = 1.7 eV on Mn and 1.4 eV on Ti)", "starting_structure": "a calculated one from the Alexandria database"}, "ground_state": {"method": "r²SCAN+U", "program": "dft", "energy_above_hull_meV_per_atom": 75, "magnetic_order": "ferrimagnetic", "kind_of_order_is_decided_in_this_method": false}, "notes_on_the_results": {"notes": ["At Sb1 the calculation gives a contact hyperfine field of +1.0 T, counted as positive along the crystal's net spin moment.", "At Sb2 the calculation gives a contact hyperfine field of −0.9 T, counted as positive along the crystal's net spin moment.", "By Löwdin's projections, Sb1's valence shell holds 1.82 s and 1.55 p electrons, of which the p orbital along the axis of Vzz holds 0.69 electrons, and the two across it 0.43 each on average; Sb2's valence shell holds 1.80 s and 1.60 p electrons, of which the p orbital along the axis of Vzz holds 0.71 electrons, and the two across it 0.45 each on average. These counts move charge from anions to cations, so they compare only between sites with like neighbours, and to about 0.03 electron. In our tests such counts followed large changes of a gradient, but not always those of about 10%. In a few test crystals an s electron was worth about −19 mm/s of shift, and a p electron +1.", "By the DFT code in r²SCAN the crystal is a metal, with moments of up to 4.09 μB, so these values are of another state than the DFT code's in r²SCAN+U.", "The remaining notes are on the crystal's structure and ground state.", "The crystal's relaxation began in space group R3 with 36 atoms in the primitive cell, and didn't keep that symmetry.", "Started from a learned potential's guess instead, DFT relaxes the crystal into another form, with space group P1 and 13.40 Å³ per atom, which is 7 meV per atom lower, and which the energy above the hull doesn't count.", "The magnetic order is undecided, since the lowest states are too close to rank with confidence.", "The electrons with a U may settle in several states, and this is the lowest that a search found in this cell."]}, "run_times": {"this_property": ["r²SCAN single point, 3 runs (36 atoms, spin-polarised): from 75 s (3×3×3 k-mesh) to 8.6 min (6×6×6 k-mesh) on 16 vCPUs (AMD EPYC), summing to 18 min.", "r²SCAN single point with electric field gradients, 2 runs (36 atoms, spin-polarised): 4.8 min (5×5×5 k-mesh) and 8.0 min (6×6×6 k-mesh) on 16 vCPUs (AMD EPYC).", "Together these used 8.3 vCPU-hours."]}}